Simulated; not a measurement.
{"formula": "CaLa3Ir8", "space_group": "R3m", "property": "relaxed structure and formation energy", "method": {"name": "r²SCAN", "program": "dft", "known_error": "On alloys and other crystals with few anions or none in our tests, it missed measured formation enthalpies by 0.05 eV per atom and volumes by 1.5% on average. Its competing phases and elements may have used any of our builds. Put on one zero, their energies agreed within 0.13 meV per atom in nine of ten, but about one magnetic run in fifty ended in another state."}, "notes": ["A learned potential took the relaxation's first steps, and DFT finished it. No distortion of lower symmetry was looked for, except any that an order of spins or orbitals brings, so the crystal may be unstable against one.", "The values with spin–orbit coupling rest on a further run, with no atom moved. All the others leave it out.", "The hull is built from a list of measured and predicted phases of these elements, in the same method. Most of those were relaxed by a learned potential and then loosely by DFT, which in a few left the potential's cell as it was.", "In our tests the cohesive energies of 22 transition metals missed by 0.4 eV per atom on average, and a compound carries its elements' errors in proportion.", "The states at the Fermi level are averaged over about 0.1 eV.", "A label such as La1 counts that element's sites, in the structure's order.", "The formation energy is relative to fcc Ca, double hcp La and fcc Ir.", "Our list of phases has no other structure of this formula, so none was compared."], "structure": {"cell": {"a": 5.418, "c": 26.581}, "sites": [["Ca", "3a", 0, 0, 0], ["La", "3a", 0, 0, 0.1236], ["La", "3a", 0, 0, 0.5009], ["La", "3a", 0, 0, 0.6273], ["Ir", "3a", 0, 0, 0.3131], ["Ir", "3a", 0, 0, 0.8129], ["Ir", "9b", 0.1665, 0.8335, 0.3956], ["Ir", "9b", 0.1663, 0.8337, 0.8969]], "relaxed_in": "r²SCAN", "before_relaxation": {"source": "a calculated one from the Alexandria database", "space_group": "R3m", "cell": {"a": 5.45, "c": 26.712}, "sites": [["Ca", "3a", 0, 0, 0], ["La", "3a", 0, 0, 0.1236], ["La", "3a", 0, 0, 0.5009], ["La", "3a", 0, 0, 0.6271], ["Ir", "3a", 0, 0, 0.3131], ["Ir", "3a", 0, 0, 0.8129], ["Ir", "9b", 0.1665, 0.8335, 0.3958], ["Ir", "9b", 0.1665, 0.8335, 0.8968]]}}, "values": {"formation_energy_eV_per_atom": -0.717, "energy_above_hull_meV_per_atom": 5, "cohesive_energy_eV_per_atom": 6.62, "band_gap_eV": 0.0, "states_at_fermi_level_per_eV_per_atom": 0.82, "unenhanced_sommerfeld_coefficient_mJ_per_K2_per_mol_of_atoms": 1.93, "density_g_per_cm3": 14.7, "volume_Å3_per_atom": 18.77, "magnetic_order": "none", "formation_energy_with_spin_orbit_eV_per_atom": -0.717, "band_gap_with_spin_orbit_eV": 0.0, "states_at_fermi_level_with_spin_orbit_per_eV_per_atom": 0.7, "dimensions_of_bonding": 3, "is_polar": true, "nearest_neighbours_Å": {"Ir–Ir": 2.69, "La–Ir": 3.12, "Ca–Ir": 3.15}, "neighbours": {"Ca": "12 Ir (3 at 3.15 and 9 at 3.17 Å) and 4 La (1 at 3.28 and 3 at 3.30 Å)", "La1": "12 Ir (6 at 3.16, 3 at 3.19 and 3 at 3.24 Å), 1 Ca at 3.28 Å and 3 La at 3.34 Å", "La2": "12 Ir (9 at 3.18 and 3 at 3.21 Å) and 4 La (3 at 3.34 and 1 at 3.36 Å)", "La3": "12 Ir (3 at 3.12, 3 at 3.17 and 6 at 3.19 Å), 3 Ca at 3.30 Å and 1 La at 3.36 Å", "Ir1": "6 Ir (3 at 2.69 and 3 at 2.70 Å), 3 La at 3.17 Å and 3 Ca at 3.17 Å [icosahedron]", "Ir2": "6 Ir at 2.73 Å and 6 La (3 at 3.18 and 3 at 3.19 Å) [icosahedron]", "Ir3": "6 Ir (1 at 2.69, 4 at 2.71 and 1 at 2.73 Å), 4 La (1 at 3.12, 2 at 3.16 and 1 at 3.21 Å) and 2 Ca at 3.17 Å [icosahedron]", "Ir4": "6 Ir (3 at 2.70, 2 at 2.71 and 1 at 2.73 Å), 1 Ca at 3.15 Å and 5 La (2 at 3.18, 2 at 3.19 and 1 at 3.24 Å) [icosahedron]"}, "lowest_mixture_of_other_formulas": [{"formula": "LaIr2", "space_group": "Fd-3m", "share_of_atoms": 0.75, "formation_energy_eV_per_atom": -0.781, "structure_is_from": "the Materials Project"}, {"formula": "CaIr2", "space_group": "P6_3/mmc", "share_of_atoms": 0.25, "formation_energy_eV_per_atom": -0.545, "structure_is_by_analogy": true}], "energy_above_that_mixture_meV_per_atom": 5}, "notes_on_the_results": {"notes": ["The relaxed crystal is itself among the listed phases, one from Alexandria.", "No lower state came from starting with parallel or opposed spins."]}, "run_times": {"relaxation_and_ground_state": ["The learned potential PET-MAD, first guess at the structure, which DFT may not use (12 atoms): 22 s on 4 vCPUs (AMD EPYC).", "r²SCAN single point, 20 runs (12 atoms): from 18 s (196 k-points, light settings) to 47 s (500 k-points) on 4 vCPUs (AMD EPYC), summing to 12 min.", "r²SCAN single point, 3 runs (12 atoms, 196 k-points, spin-polarised, light settings): 19 to 28 s each on 16 vCPUs (AMD EPYC), summing to 67 s.", "r²SCAN relaxation (12 atoms, 196 k-points, 5 steps): 15 s on 16 vCPUs (AMD EPYC).", "r²SCAN single point with band energies (12 atoms, 242 k-points, bands at 98 k-points): 17 s on 16 vCPUs (AMD EPYC).", "r²SCAN single point with density of states (12 atoms, 108 k-points, 864-point k-mesh for the density of states): 15 s on 16 vCPUs (AMD EPYC).", "r²SCAN+SOC single point with density of states (12 atoms, 108 k-points, 864-point k-mesh for the density of states): 49 s on 16 vCPUs (AMD EPYC).", "Together these used 92 vCPU-minutes."]}}